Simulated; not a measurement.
{"series": "F going under C54-TiSi₂(131)", "what_changes": "the coverage", "about": "These values are gathered from the members' own records, and the series may have further members that aren't given here. A pair of members is compared in the methods that have both. The methods disagree on it if two put it in opposite orders, each by more than any stated margin, and it's otherwise too close to tell if one is within that margin. Signs are counted likewise. A percentage is null where the mean size is within the margin. Agreement between methods doesn't show that they're right.", "quantities": [{"quantity": "the shallow state's energy over that on the face, in eV", "methods_and_checks": ["Plane-wave PAW DFT in VASP 6.6.1, with its usual datasets at 450 eV. rev-vdW-DF2 made the structures, from the proposals of the learned potential PET-MAD. RPBE, BEEF-vdW and r²SCAN+rVV10 are single points on those, with all lengths scaled to each one's own lattice. The face is an ideal one, in a small cell with no other defect, and energies are electronic unless they say otherwise. The shallow zone is the first 2 to 3 Å under the face, and the deep one the next as many. The values are for one atom going under, while any others stay on the face. Our check against measurements, mostly quoted ones, had only lone atoms in pure metals, with no halogen and only two on a lattice site. It added the interstitials' zero-point energies. For the deepest H's energy against the enthalpy of solution in the bulk, in 14 cases (H), rev-vdW-DF2 was off by a mean 0.11 eV (24% of their mean size), and by 21% in the changes between them, which met our mark. The first figure is 42% in RPBE, 52% in BEEF-vdW and 23% in r²SCAN+rVV10. For the face's state against the deepest, beside the enthalpy of segregation, in 15 cases (C, S, Si and H), rev-vdW-DF2 was off by a mean 0.29 eV (23% of their mean size), and by 56% in the changes between them, which missed our mark. The first figure is 25% in RPBE, 25% in BEEF-vdW and 30% in r²SCAN+rVV10. Those on a lattice site were off by 0.70 eV (50%) and 0.75 eV (79%), against measurements that we had marked beforehand as weak. For the barriers against measured ones, most of which are of diffusion in the bulk and were set beside the inner hop's, in 15 cases (C, H, N and O), rev-vdW-DF2 was off by a mean 0.24 eV (18% of their mean size), and by 34% in the changes between them, which missed our mark. The first figure is 17% in RPBE, 19% in BEEF-vdW and 19% in r²SCAN+rVV10."], "members": [{"member": "1.4 on each nm²", "note": "The shallow state has one of the film's atoms 1.5 Å off its site, so its energy includes that rearrangement. The shallow state isn't the lowest that was found. A structure with one of the film's atoms moved by over 1.5 Å lies 0.13 eV lower, in rev-vdW-DF2 on the structures' mesh, and such structures weren't sought for themselves. The deep state isn't the lowest that was found. A structure with one of the film's atoms moved by over 1.5 Å lies 0.34 eV lower, in rev-vdW-DF2 on the structures' mesh, and such structures weren't sought for themselves.", "rev-vdW-DF2": 2.94, "RPBE": 3.3, "BEEF-vdW": 3.21, "r²SCAN+rVV10": 3.06}, {"member": "5.4 on each nm²", "note": "The deep state isn't the lowest that was found. A structure with one of the film's atoms moved by over 1.5 Å lies 0.43 eV lower, in rev-vdW-DF2 on the structures' mesh, and such structures weren't sought for themselves.", "rev-vdW-DF2": 2.29, "RPBE": 2.59, "BEEF-vdW": 2.58, "r²SCAN+rVV10": 2.42}, {"member": "9.5 on each nm²", "note": "The state on the face isn't the lowest that was found. A structure with one of the film's atoms moved by over 1.5 Å lies 0.23 eV lower, in rev-vdW-DF2 on the structures' mesh, and such structures weren't sought for themselves. The shallow state isn't the lowest that was found. A structure with one of the film's atoms moved by over 1.5 Å lies 1.15 eV lower, in rev-vdW-DF2 on the structures' mesh, and such structures weren't sought for themselves. The deep state isn't the lowest that was found. A structure with one of the film's atoms moved by over 1.5 Å lies 0.95 eV lower, in rev-vdW-DF2 on the structures' mesh, and such structures weren't sought for themselves. The top before the shallow state is mainly a motion of other atoms than the one that goes in, so its prefactors are rough. The top before the deep state is mainly a motion of other atoms than the one that goes in, so its prefactors are rough.", "rev-vdW-DF2": 3.06, "RPBE": 3.33, "BEEF-vdW": 3.3, "r²SCAN+rVV10": 3.29}], "agreement": {"margin": 0.05, "all methods": {"on_each_member's_sign": {"agree": 3, "disagree": 0}, "on_each_pair's_order": {"agree": 2, "disagree": 0, "too_close_to_tell": 1}}, "RPBE against rev-vdW-DF2": {"on_each_member's_sign": {"agree": 3, "disagree": 0}, "on_each_pair's_order": {"agree": 2, "disagree": 0, "too_close_to_tell": 1}, "mean_difference": 0.31, "mean_absolute_difference_as_percent_of_the_mean_size": 11.2, "mean_absolute_difference_in_changes_between_members_as_percent_of_their_mean_size": 11.7}, "BEEF-vdW against rev-vdW-DF2": {"on_each_member's_sign": {"agree": 3, "disagree": 0}, "on_each_pair's_order": {"agree": 3, "disagree": 0}, "mean_difference": 0.267, "mean_absolute_difference_as_percent_of_the_mean_size": 9.7, "mean_absolute_difference_in_changes_between_members_as_percent_of_their_mean_size": 6.5}, "r²SCAN+rVV10 against rev-vdW-DF2": {"on_each_member's_sign": {"agree": 3, "disagree": 0}, "on_each_pair's_order": {"agree": 3, "disagree": 0}, "mean_difference": 0.16, "mean_absolute_difference_as_percent_of_the_mean_size": 5.8, "mean_absolute_difference_in_changes_between_members_as_percent_of_their_mean_size": 14.3}}}, {"quantity": "the deep state's energy over that on the face, in eV", "methods_and_checks": ["Plane-wave PAW DFT in VASP 6.6.1, with its usual datasets at 450 eV. rev-vdW-DF2 made the structures, from the proposals of the learned potential PET-MAD. RPBE, BEEF-vdW and r²SCAN+rVV10 are single points on those, with all lengths scaled to each one's own lattice. The face is an ideal one, in a small cell with no other defect, and energies are electronic unless they say otherwise. The shallow zone is the first 2 to 3 Å under the face, and the deep one the next as many. The values are for one atom going under, while any others stay on the face. Our check against measurements, mostly quoted ones, had only lone atoms in pure metals, with no halogen and only two on a lattice site. It added the interstitials' zero-point energies. For the deepest H's energy against the enthalpy of solution in the bulk, in 14 cases (H), rev-vdW-DF2 was off by a mean 0.11 eV (24% of their mean size), and by 21% in the changes between them, which met our mark. The first figure is 42% in RPBE, 52% in BEEF-vdW and 23% in r²SCAN+rVV10. For the face's state against the deepest, beside the enthalpy of segregation, in 15 cases (C, S, Si and H), rev-vdW-DF2 was off by a mean 0.29 eV (23% of their mean size), and by 56% in the changes between them, which missed our mark. The first figure is 25% in RPBE, 25% in BEEF-vdW and 30% in r²SCAN+rVV10. Those on a lattice site were off by 0.70 eV (50%) and 0.75 eV (79%), against measurements that we had marked beforehand as weak. For the barriers against measured ones, most of which are of diffusion in the bulk and were set beside the inner hop's, in 15 cases (C, H, N and O), rev-vdW-DF2 was off by a mean 0.24 eV (18% of their mean size), and by 34% in the changes between them, which missed our mark. The first figure is 17% in RPBE, 19% in BEEF-vdW and 19% in r²SCAN+rVV10."], "members": [{"member": "1.4 on each nm²", "note": "The shallow state has one of the film's atoms 1.5 Å off its site, so its energy includes that rearrangement. The shallow state isn't the lowest that was found. A structure with one of the film's atoms moved by over 1.5 Å lies 0.13 eV lower, in rev-vdW-DF2 on the structures' mesh, and such structures weren't sought for themselves. The deep state isn't the lowest that was found. A structure with one of the film's atoms moved by over 1.5 Å lies 0.34 eV lower, in rev-vdW-DF2 on the structures' mesh, and such structures weren't sought for themselves.", "rev-vdW-DF2": 3.85, "RPBE": 4.15, "BEEF-vdW": 4.2, "r²SCAN+rVV10": 4.03}, {"member": "5.4 on each nm²", "note": "The deep state isn't the lowest that was found. A structure with one of the film's atoms moved by over 1.5 Å lies 0.43 eV lower, in rev-vdW-DF2 on the structures' mesh, and such structures weren't sought for themselves.", "rev-vdW-DF2": 2.96, "RPBE": 3.16, "BEEF-vdW": 3.25, "r²SCAN+rVV10": 3.04}, {"member": "9.5 on each nm²", "note": "The state on the face isn't the lowest that was found. A structure with one of the film's atoms moved by over 1.5 Å lies 0.23 eV lower, in rev-vdW-DF2 on the structures' mesh, and such structures weren't sought for themselves. The shallow state isn't the lowest that was found. A structure with one of the film's atoms moved by over 1.5 Å lies 1.15 eV lower, in rev-vdW-DF2 on the structures' mesh, and such structures weren't sought for themselves. The deep state isn't the lowest that was found. A structure with one of the film's atoms moved by over 1.5 Å lies 0.95 eV lower, in rev-vdW-DF2 on the structures' mesh, and such structures weren't sought for themselves. The top before the shallow state is mainly a motion of other atoms than the one that goes in, so its prefactors are rough. The top before the deep state is mainly a motion of other atoms than the one that goes in, so its prefactors are rough.", "rev-vdW-DF2": 3.21, "RPBE": 3.45, "BEEF-vdW": 3.5, "r²SCAN+rVV10": 3.41}], "agreement": {"margin": 0.05, "all methods": {"on_each_member's_sign": {"agree": 3, "disagree": 0}, "on_each_pair's_order": {"agree": 3, "disagree": 0}}, "RPBE against rev-vdW-DF2": {"on_each_member's_sign": {"agree": 3, "disagree": 0}, "on_each_pair's_order": {"agree": 3, "disagree": 0}, "mean_difference": 0.247, "mean_absolute_difference_as_percent_of_the_mean_size": 7.4, "mean_absolute_difference_in_changes_between_members_as_percent_of_their_mean_size": 11.2}, "BEEF-vdW against rev-vdW-DF2": {"on_each_member's_sign": {"agree": 3, "disagree": 0}, "on_each_pair's_order": {"agree": 3, "disagree": 0}, "mean_difference": 0.31, "mean_absolute_difference_as_percent_of_the_mean_size": 9.3, "mean_absolute_difference_in_changes_between_members_as_percent_of_their_mean_size": 6.7}, "r²SCAN+rVV10 against rev-vdW-DF2": {"on_each_member's_sign": {"agree": 3, "disagree": 0}, "on_each_pair's_order": {"agree": 3, "disagree": 0}, "mean_difference": 0.153, "mean_absolute_difference_as_percent_of_the_mean_size": 4.6, "mean_absolute_difference_in_changes_between_members_as_percent_of_their_mean_size": 13.5}}}, {"quantity": "the barrier from the face to the shallow state, in eV", "methods_and_checks": ["Plane-wave PAW DFT in VASP 6.6.1, with its usual datasets at 450 eV. rev-vdW-DF2 made the structures, from the proposals of the learned potential PET-MAD. RPBE, BEEF-vdW and r²SCAN+rVV10 are single points on those, with all lengths scaled to each one's own lattice. The face is an ideal one, in a small cell with no other defect, and energies are electronic unless they say otherwise. The shallow zone is the first 2 to 3 Å under the face, and the deep one the next as many. The values are for one atom going under, while any others stay on the face. Our check against measurements, mostly quoted ones, had only lone atoms in pure metals, with no halogen and only two on a lattice site. It added the interstitials' zero-point energies. For the deepest H's energy against the enthalpy of solution in the bulk, in 14 cases (H), rev-vdW-DF2 was off by a mean 0.11 eV (24% of their mean size), and by 21% in the changes between them, which met our mark. The first figure is 42% in RPBE, 52% in BEEF-vdW and 23% in r²SCAN+rVV10. For the face's state against the deepest, beside the enthalpy of segregation, in 15 cases (C, S, Si and H), rev-vdW-DF2 was off by a mean 0.29 eV (23% of their mean size), and by 56% in the changes between them, which missed our mark. The first figure is 25% in RPBE, 25% in BEEF-vdW and 30% in r²SCAN+rVV10. Those on a lattice site were off by 0.70 eV (50%) and 0.75 eV (79%), against measurements that we had marked beforehand as weak. For the barriers against measured ones, most of which are of diffusion in the bulk and were set beside the inner hop's, in 15 cases (C, H, N and O), rev-vdW-DF2 was off by a mean 0.24 eV (18% of their mean size), and by 34% in the changes between them, which missed our mark. The first figure is 17% in RPBE, 19% in BEEF-vdW and 19% in r²SCAN+rVV10."], "members": [{"member": "1.4 on each nm²", "note": "The shallow state has one of the film's atoms 1.5 Å off its site, so its energy includes that rearrangement. The shallow state isn't the lowest that was found. A structure with one of the film's atoms moved by over 1.5 Å lies 0.13 eV lower, in rev-vdW-DF2 on the structures' mesh, and such structures weren't sought for themselves. The deep state isn't the lowest that was found. A structure with one of the film's atoms moved by over 1.5 Å lies 0.34 eV lower, in rev-vdW-DF2 on the structures' mesh, and such structures weren't sought for themselves.", "rev-vdW-DF2": 3.18, "RPBE": 3.3, "BEEF-vdW": 3.22, "r²SCAN+rVV10": 3.21}, {"member": "5.4 on each nm²", "note": "The deep state isn't the lowest that was found. A structure with one of the film's atoms moved by over 1.5 Å lies 0.43 eV lower, in rev-vdW-DF2 on the structures' mesh, and such structures weren't sought for themselves.", "rev-vdW-DF2": 2.49, "RPBE": 2.64, "BEEF-vdW": 2.65, "r²SCAN+rVV10": 2.62}, {"member": "9.5 on each nm²", "note": "The state on the face isn't the lowest that was found. A structure with one of the film's atoms moved by over 1.5 Å lies 0.23 eV lower, in rev-vdW-DF2 on the structures' mesh, and such structures weren't sought for themselves. The shallow state isn't the lowest that was found. A structure with one of the film's atoms moved by over 1.5 Å lies 1.15 eV lower, in rev-vdW-DF2 on the structures' mesh, and such structures weren't sought for themselves. The deep state isn't the lowest that was found. A structure with one of the film's atoms moved by over 1.5 Å lies 0.95 eV lower, in rev-vdW-DF2 on the structures' mesh, and such structures weren't sought for themselves. The top before the shallow state is mainly a motion of other atoms than the one that goes in, so its prefactors are rough. The top before the deep state is mainly a motion of other atoms than the one that goes in, so its prefactors are rough.", "rev-vdW-DF2": 3.15, "RPBE": 3.33, "BEEF-vdW": 3.34, "r²SCAN+rVV10": 3.39}], "agreement": {"margin": 0.05, "all methods": {"on_each_member's_sign": {"agree": 3, "disagree": 0}, "on_each_pair's_order": {"agree": 2, "disagree": 0, "too_close_to_tell": 1}}, "RPBE against rev-vdW-DF2": {"on_each_member's_sign": {"agree": 3, "disagree": 0}, "on_each_pair's_order": {"agree": 2, "disagree": 0, "too_close_to_tell": 1}, "mean_difference": 0.15, "mean_absolute_difference_as_percent_of_the_mean_size": 5.1, "mean_absolute_difference_in_changes_between_members_as_percent_of_their_mean_size": 8.7}, "BEEF-vdW against rev-vdW-DF2": {"on_each_member's_sign": {"agree": 3, "disagree": 0}, "on_each_pair's_order": {"agree": 2, "disagree": 0, "too_close_to_tell": 1}, "mean_difference": 0.13, "mean_absolute_difference_as_percent_of_the_mean_size": 4.4, "mean_absolute_difference_in_changes_between_members_as_percent_of_their_mean_size": 21.7}, "r²SCAN+rVV10 against rev-vdW-DF2": {"on_each_member's_sign": {"agree": 3, "disagree": 0}, "on_each_pair's_order": {"agree": 2, "disagree": 0, "too_close_to_tell": 1}, "mean_difference": 0.133, "mean_absolute_difference_as_percent_of_the_mean_size": 4.5, "mean_absolute_difference_in_changes_between_members_as_percent_of_their_mean_size": 30.4}}}]}